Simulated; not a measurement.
{"formula": "C17H14ClNO2", "space_group": "P-1", "property": "relaxed structure and formation energy", "method": {"name": "r²SCAN+rVV10", "program": "dft", "known_error": "On molecular and organic crystals with hydrogen in our tests, none with a Hubbard U, it put 14 formation energies 0.1 eV per atom below their measured enthalpies, and made volumes 5% too small, on average. Its competing phases and elements may have used any of our builds. Put on one zero, their energies agreed within 0.13 meV per atom in nine of ten, but about one magnetic run in fifty ended in another state."}, "notes": ["A learned potential took the relaxation's first steps, and DFT finished it. No distortion of lower symmetry was looked for, except any that an order of spins or orbitals brings, so the crystal may be unstable against one.", "The hull is built from a list of measured and predicted phases of these elements, in the same method. Most of those were relaxed by a learned potential and then loosely by DFT, which in a few left the potential's cell as it was.", "The formation energy leaves out zero-point energy, which matters with so much hydrogen.", "The cohesive energy is relative to free atoms, and not to free molecules.", "An organic compound can lie far above the hull and still keep, since its bonds change only over high barriers.", "The groups are judged by their atoms' distances, and leave out bonds to metals.", "A label such as C1 counts that element's sites, in the structure's order.", "The formation energy is relative to graphite, H₂ molecules, O₂ molecules, N₂ molecules and Cl₂ molecules.", "Our list of phases has no other structure of this formula, so none was compared.", "In a crystal of molecules, the gap in r²SCAN+rVV10 was typically 35 to 45% narrower than by G₀W₀ in our tests."], "values": {"formation_energy_eV_per_atom": -0.069, "energy_above_hull_meV_per_atom": 291, "cohesive_energy_eV_per_atom": 5.08, "band_gap_eV": 2.76, "gap_is_direct": false, "least_direct_gap_eV": 2.81, "density_g_per_cm3": 1.47, "volume_Å3_per_atom": 9.67, "magnetic_order": "none", "covalent_groups_of_non_metals_per_formula_unit": {"C17H14ClNO2": 1}, "dimensions_of_bonding": 0, "is_polar": false, "nearest_neighbours_Å": {"C–H": 1.08, "C–N": 1.29, "C–C": 1.37, "C–O": 1.37, "O–N": 1.4, "C–Cl": 1.74}, "neighbours": {"C1, C2, C4, C9, C11, C13, C14, C15 and C16": "1 H at 1.08 to 1.09 Å and 2 C at 1.37 to 1.43 Å (C–C–C 107 to 122°)", "C3": "2 C at 1.39 Å (121° apart) and 1 Cl at 1.74 Å", "C5": "1 N at 1.29 Å and 2 C at 1.44 and 1.49 Å", "C6": "3 H at 1.09 Å and 1 C at 1.49 Å", "C7 and C17": "2 C at 1.37 to 1.44 Å and 1 O at 1.37 to 1.38 Å", "C8 and C10": "3 C at 1.39 to 1.50 Å", "C12": "2 H at 1.10 Å (108° apart), 1 O at 1.43 Å and 1 C at 1.50 Å (O–C–C 109°)", "H1, H2, H3, H4, H5, H6, H7, H8, H9, H10, H11, H12, H13 and H14": "1 C at 1.08 to 1.10 Å", "O1": "1 N at 1.40 Å and 1 C at 1.43 Å (N–O–C 108°)", "O2": "2 C at 1.37 and 1.38 Å (106° apart)", "N": "1 C at 1.29 Å and 1 O at 1.40 Å (C–N–O 111°)", "Cl": "1 C at 1.74 Å"}, "lowest_mixture_of_other_formulas": [{"formula": "C", "share_of_atoms": 0.443}, {"formula": "CH4", "space_group": "I-43m", "share_of_atoms": 0.214, "formation_energy_eV_per_atom": -0.258, "structure_is_from": "the Materials Project"}, {"formula": "H2O", "space_group": "R-3", "share_of_atoms": 0.171, "formation_energy_eV_per_atom": -1.067, "structure_is_from": "the Materials Project"}, {"formula": "NH4Cl", "space_group": "P-43m", "share_of_atoms": 0.171, "formation_energy_eV_per_atom": -0.706, "structure_is_from": "the Materials Project"}], "energy_above_that_mixture_meV_per_atom": 291}, "structure": {"cell": {"a": 5.795, "b": 6.916, "c": 17.184, "alpha": 93.9, "beta": 98.11, "gamma": 95.2}, "sites": [["C", "2i", 0.0095, 0.222, 0.2892], ["C", "2i", 0.0728, 0.7704, 0.7904], ["C", "2i", 0.0798, 0.3006, 0.1605], ["C", "2i", 0.076, 0.2842, 0.7215], ["C", "2i", 0.1007, 0.2471, 0.5744], ["C", "2i", 0.1511, 0.7327, 0.453], ["C", "2i", 0.1795, 0.2358, 0.6572], ["C", "2i", 0.2322, 0.2443, 0.7891], ["C", "2i", 0.2294, 0.257, 0.8707], ["C", "2i", 0.242, 0.2853, 0.3196], ["C", "2i", 0.31, 0.3708, 0.1896], ["C", "2i", 0.3429, 0.2651, 0.4034], ["C", "2i", 0.3891, 0.3629, 0.2693], ["C", "2i", 0.3885, 0.8916, 0.1936], ["C", "2i", 0.3959, 0.8789, 0.1128], ["C", "2i", 0.4167, 0.1953, 0.9188], ["C", "2i", 0.424, 0.1715, 0.7596], ["H", "2i", 0.09, 0.6565, 0.2794], ["H", "2i", 0.108, 0.8351, 0.6721], ["H", "2i", 0.0846, 0.3131, 0.8953], ["H", "2i", 0.1677, 0.6108, 0.4898], ["H", "2i", 0.2298, 0.8641, 0.4895], ["H", "2i", 0.2523, 0.8221, 0.8145], ["H", "2i", 0.2504, 0.7134, 0.4043], ["H", "2i", 0.2451, 0.9499, 0.2183], ["H", "2i", 0.2542, 0.9293, 0.0737], ["H", "2i", 0.4253, 0.4294, 0.1505], ["H", "2i", 0.4182, 0.2033, 0.9821], ["H", "2i", 0.4383, 0.1351, 0.4075], ["H", "2i", 0.4655, 0.3926, 0.4267], ["H", "2i", 0.4304, 0.5842, 0.7076], ["O", "2i", 0.1577, 0.2474, 0.4499], ["O", "2i", 0.3939, 0.1679, 0.6792], ["N", "2i", 0.2576, 0.237, 0.5281], ["Cl", "2i", 0.0192, 0.7016, 0.9399]], "relaxed_in": "r²SCAN+rVV10", "before_relaxation": {"source": "a measured one from the Crystallography Open Database", "space_group": "P-1", "cell": {"a": 5.884, "b": 7.117, "c": 17.231, "alpha": 93.8, "beta": 98, "gamma": 95.36}, "sites": [["C", "2i", 0.0159, 0.2194, 0.289], ["C", "2i", 0.0658, 0.7724, 0.7902], ["C", "2i", 0.0821, 0.3024, 0.1611], ["C", "2i", 0.0839, 0.2838, 0.7211], ["C", "2i", 0.1054, 0.2459, 0.574], ["C", "2i", 0.1446, 0.735, 0.4528], ["C", "2i", 0.183, 0.2349, 0.6574], ["C", "2i", 0.2371, 0.2436, 0.7888], ["C", "2i", 0.2372, 0.258, 0.8702], ["C", "2i", 0.2438, 0.2847, 0.3195], ["C", "2i", 0.3082, 0.3733, 0.1901], ["C", "2i", 0.3445, 0.2641, 0.403], ["C", "2i", 0.3865, 0.3647, 0.2692], ["C", "2i", 0.392, 0.893, 0.1939], ["C", "2i", 0.3968, 0.8786, 0.1138], ["C", "2i", 0.4194, 0.1967, 0.918], ["C", "2i", 0.424, 0.1697, 0.7592], ["H", "2i", 0.0596, 0.665, 0.279], ["H", "2i", 0.0846, 0.8313, 0.6772], ["H", "2i", 0.1144, 0.309, 0.8921], ["H", "2i", 0.1583, 0.6191, 0.48], ["H", "2i", 0.2119, 0.8447, 0.4888], ["H", "2i", 0.221, 0.8175, 0.8107], ["H", "2i", 0.2268, 0.7288, 0.4072], ["H", "2i", 0.2688, 0.9433, 0.2157], ["H", "2i", 0.2741, 0.9202, 0.0795], ["H", "2i", 0.407, 0.4265, 0.1564], ["H", "2i", 0.4209, 0.2054, 0.9733], ["H", "2i", 0.4267, 0.1491, 0.4058], ["H", "2i", 0.4564, 0.3751, 0.4231], ["H", "2i", 0.4597, 0.5859, 0.7102], ["O", "2i", 0.1618, 0.2504, 0.4497], ["O", "2i", 0.3938, 0.1648, 0.6786], ["N", "2i", 0.2611, 0.2386, 0.5284], ["Cl", "2i", 0.0163, 0.6965, 0.9387]]}}, "measured": ["Measured at 130 K: a = 5.884 Å, b = 7.117 Å, c = 17.231 Å, α = 93.80°, β = 98.00° and γ = 95.36° (Kosmalski and Gzella, Acta Crystallographica E, 2012; COD 2236136). The relaxed volume is 4.6% smaller. In the measured cell, the relaxed fractional coordinates put every atom but H within 0.05 Å of its measured place, and every H within 0.20 Å. A measured place of H is often rough, above all where it was found with X-rays, which hardly see H and put it too near the atom that it is bonded to."], "notes_on_the_results": {"notes": ["The strongest bonds, judged by their lengths, form separate C₁₇H₁₄O₂NCl groups, and the shortest contact between those is H–H at 2.39 Å. Between atoms other than H it is C–C at 3.33 Å.", "No moments survive from a start with parallel spins.", "The band gap is indirect, from the zone-boundary point k = (0.5, 0, 0) to the zone-boundary point k = (0, 0, 0.5). The least direct gap lies at Γ. Here k is in the reciprocal axes of the conventional cell."]}, "run_times": {"relaxation_and_ground_state": ["The learned potential PET-MAD, first guess at the structure, which DFT may not use (70 atoms): 63 s on 4 vCPUs (AMD EPYC).", "r²SCAN+rVV10 single point (70 atoms, 12 k-points, spin-polarised): 16 s on 16 vCPUs (AMD EPYC).", "r²SCAN+rVV10 relaxation, 3 runs (70 atoms): from 16 s (16 k-points, 2 steps) to 31 s (70 k-points, 2 steps) on 16 vCPUs, summing to 75 s.", "r²SCAN+rVV10 single point with band energies, 2 runs (70 atoms, 16 k-points): 16 s (bands at 36 k-points) and 27 s (bands at 74 k-points) on 16 vCPUs (AMD EPYC).", "Together these used 40 vCPU-minutes."]}}